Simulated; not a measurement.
{"formula": "AgGaSnSe4", "space_group": "I-4", "property": "electronic permittivity and Born charges", "method": {"name": "HSE06 perturbation theory, with the ions held, on the structure from r²SCAN+rVV10", "program": "dft", "known_error": "In our tests of HSE06 on 19 crystals without moments, the electronic permittivity was typically 2% from the measured one, and at worst 35% too low."}, "notes": ["The indices and the reflectance, at normal incidence, hold well below the gap and above the vibrations, and the polarisability is by Clausius and Mossotti's relation. A single permittivity is a mean over directions, and the single index and the reflectance follow from the mean electronic permittivity. The principal indices are listed lowest first, and the birefringence is their spread.", "Tensors have x along a and y in the plane of a and b, and a Born tensor is that of the atom at its site's listed position, with a row for each direction of the field.", "The structure's stability wasn't tested in HSE06.", "The values leave out spin–orbit coupling.", "The remaining notes are on the crystal's structure and ground state.", "r²SCAN+rVV10 puts Cu's and Ag's filled d levels too high, so such a compound's gap is typically 0.6 to 1.1 eV too narrow, and can close."], "caution": "Some of these results are doubtful; see the notes after them.", "structure": {"cell": {"a": 5.878, "c": 10.817}, "sites": [["Ag", "2a", 0, 0, 0], ["Ga", "2c", 0, 0.5, 0.25], ["Sn", "2b", 0, 0, 0.5], ["Se", "8g", 0.2379, 0.2498, 0.6432]], "relaxed_in": "r²SCAN+rVV10", "starting_structure": "a calculated one from the Materials Project"}, "values": {"electronic_permittivity": 7.03, "refractive_index": 2.65, "principal_refractive_indices": [2.641, 2.641, 2.67], "birefringence": 0.029, "reflectance_below_the_gap": 0.204, "electronic_polarisability_Å3_per_formula_unit": 29.8, "electronic_permittivity_tensor": [[6.97, 0, 0], [0, 6.97, 0], [0, 0, 7.13]], "born_charges_e": [{"site": "Ag", "mean": 1.09, "tensor": [[1.16, -0.05, 0], [0.05, 1.16, 0], [0, 0, 0.93]]}, {"site": "Ga", "mean": 2.67, "tensor": [[2.59, -0.66, 0], [0.66, 2.59, 0], [0, 0, 2.85]]}, {"site": "Sn", "mean": 3.04, "tensor": [[2.92, 0.7, 0], [-0.7, 2.92, 0], [0, 0, 3.28]]}, {"site": "Se", "mean": -1.7, "tensor": [[-2.0, -0.14, -0.62], [-0.15, -1.34, 0.18], [-0.6, 0.46, -1.76]]}]}, "ground_state": {"method": "r²SCAN+rVV10", "program": "dft", "energy_above_hull_meV_per_atom": 11, "magnetic_order": "none"}, "notes_on_the_results": {"notes": ["Where the gap without exact exchange is narrow or closed, as it is here, HSE06's electronic permittivity can be far off."]}, "run_times": {"this_property": ["HSE06 single point (7 atoms, 4×4×4 k-mesh): 16 s on 16 vCPUs (AMD EPYC).", "HSE06 DFPT permittivity and Born charges with their ground state (7 atoms, 4×4×4 k-mesh, 4×4×4 k-mesh for the field's response in a reduced basis, 10×10×10 k-mesh for the sum of the electric susceptibility, 2×2×2 k-mesh for the exact exchange in that response): 8.8 min on 32 vCPUs (AMD EPYC).", "Together these used 4.7 vCPU-hours."]}}